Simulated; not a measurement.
{"formula": "IrSe2", "space_group": "Pnma", "property": "the band gap in LAK, TASK, mTASK or HLE17, semilocal stand-ins for a hybrid", "method": {"name": "a meta-GGA made for gaps, starting from the crystal as relaxed in r²SCAN", "program": "VASP 6.6.1", "settings": {"functional": "mTASK"}, "run_in": "mTASK", "in_general": "Each meta-GGA is self-consistent on the ground state's structure and magnetic order, without spin–orbit coupling. Against measured gaps, our mean signed errors for s–p semiconductors and for insulators over 4.5 eV were: TASK +0.1 and −0.5 eV, mTASK +0.4 and +0.5, LAK −0.2 and −2.4, HLE17 −0.3 and −1.7, and r²SCAN −0.6 and −2.5. All were low for oxides with empty d shells, and TASK averaged −0.7 in oxides and fluorides. VASP gives the levels, and our own scripts find the band edges. Any check in GPAW calls Libxc through a wrapper of our own for LAK and HLE17, and makes some of its PAW files afresh."}, "structure": {"cell": {"a": 21.147, "b": 3.762, "c": 5.98}, "sites": [["Ir", "4c", 0.0764, 0.25, 0.0692], ["Ir", "4c", 0.3048, 0.25, 0.057], ["Se", "4c", 0.1223, 0.25, 0.4501], ["Se", "4c", 0.2617, 0.25, 0.6814], ["Se", "4c", 0.3614, 0.25, 0.4264], ["Se", "4c", 0.491, 0.25, 0.7236]], "relaxed_in": "r²SCAN", "starting_structure": "a measured one from the Crystallography Open Database"}, "values": {"band_gap_in_mTASK_in_eV": 0.4, "excess_of_the_least_direct_gap_over_the_band_gap_in_mTASK_in_eV": 0.43}, "notes_on_the_results": {"notes": ["Band gap in mTASK, by VASP, on the structure that r²SCAN gave: 0.40 eV, indirect, from a point near k = (0, 0.14, 0.09) to the zone-boundary point k = (0, 0.5, 0.5). The least direct gap is 0.83 eV, at a point near k = (0, 0, 0.1). Here k is in the reciprocal axes of the conventional cell.", "Band gap in r²SCAN itself, by our DFT code in the ground state: 0.24 eV, indirect, from a point near k = (0, 0.15, 0.05) to the zone-boundary point k = (0, 0.5, 0.5)."]}, "run_times": {"this_calculation": ["VASP, mTASK ground state and band-edge search (24 atoms, 40 k-points): 28 min on 16 vCPUs (AMD EPYC)."]}}